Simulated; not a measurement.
{"formula": "Sr2NBr", "space_group": "R-3m", "property": "band gap under pressure", "method": {"name": "r²SCAN, from cells of slightly less and more volume with the shape and atoms relaxed, at 0 K", "program": "dft", "known_error": "In our tests of r²SCAN on nine mostly stiff crystals without moments, the gap's dE/d ln V was on average 1.0 eV from the measured one and its dE/dP 7 meV per GPa, though a soft crystal's error per GPa can be many times that."}, "notes": ["The remaining notes are on the crystal's structure and ground state.", "The gap in r²SCAN is typically 20 to 30% too narrow, by our tests."], "structure": {"cell": {"a": 3.932, "c": 21.985}, "sites": [["Sr", "6c", 0, 0, 0.2728], ["N", "3a", 0, 0, 0], ["Br", "3b", 0, 0, 0.5]], "relaxed_in": "r²SCAN", "starting_structure": "a measured one from the Crystallography Open Database"}, "values": {"gap_slope_with_pressure_meV_per_GPa": -37.3, "gap_slope_with_log_volume_eV": 1.87, "least_direct_gap_slope_with_log_volume_eV": 1.87, "hydrostatic_bulk_modulus_GPa": 50.1}, "ground_state": {"method": "r²SCAN", "program": "dft", "energy_above_hull_meV_per_atom": 0, "band_gap_eV": 2.28, "magnetic_order": "none"}, "notes_on_the_results": {"notes": ["With 2% less and more volume (steps of 0.02 in ln V), and the shape and atoms relaxed, the pressure changes by +1.05 and −0.96 GPa, which is a bulk modulus of 50.1 GPa. Each 1% of volume changes a by 0.32% and c by 0.36%.", "The r²SCAN gap changes by −39 meV when squeezed and by +36 meV when stretched, so dE/d ln V is 1.87 eV and dE/dP is −37.3 meV per GPa.", "The gap stays direct, so the least direct gap has nearly the same slope."]}, "run_times": {"this_property": ["r²SCAN relaxation in a fixed cell, 5 runs (4 atoms, 400 k-points): from 6 s (1 step) to 10 s (3 steps) on 4 vCPUs (AMD EPYC), summing to 38 s.", "r²SCAN single point with band energies, 3 runs (4 atoms, bands at 46 k-points): from 6 s (108 k-points) to 7 s (100 k-points) on 4 vCPUs (AMD EPYC), summing to 19 s.", "Together these used 3.8 vCPU-minutes."]}}